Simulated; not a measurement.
{"formula": "RhAl", "space_group": "Pm-3m", "property": "core-level shift in X-ray photoemission", "of": {"line": "Al 2p", "reference": "aluminium, in space group 225"}, "method": {"name": "r²SCAN without spin–orbit coupling, with a core electron lifted to the Fermi level on one atom in a supercell of 32 atoms, and the valence electrons relaxed (ΔSCF). Our own script subtracts the reference crystal's result", "program": "VASP 6.6.1", "known_error": "In our tests on 43 lines of metals it missed the measured shifts by 0.3 eV on average, and Pd's and Pt's in intermetallics were about 0.6 too high."}, "notes": ["A positive shift is a higher binding energy than the reference's. The initial-state part is from the level's depth in the ground state, and the screening part is positive where the hole is screened less well than in the reference. Satellites, vibrations and surfaces are left out.", "The level's depth is from the crystal's own cell, and the screening part from two runs of the supercell with the same settings, with the hole and without. There the hole's atom is a species of its own, and the others may have softer PAW files.", "The reference was calculated at its measured structure."], "values": {"binding_energy_from_the_fermi_level_eV": 73.08, "binding_energy_shift_eV": 0.38, "initial_state_part_eV": -0.17, "screening_part_eV": 0.55, "counted_from": "the Fermi level", "reference_counted_from": "the Fermi level"}, "structure": {"cell": {"a": 2.978}, "sites": [["Rh", "1a", 0, 0, 0], ["Al", "1b", 0.5, 0.5, 0.5]], "relaxed_in": "r²SCAN", "starting_structure": "a calculated one from the Materials Project"}, "ground_state": {"method": "r²SCAN", "program": "our DFT code", "energy_above_hull_meV_per_atom": 0, "magnetic_order": "none"}, "run_times": {"this_property": ["VASP, r²SCAN ground state with its core levels, 2 runs: 12 s (1 atom, 23×23×23 k-mesh) and 22 s (2 atoms, 8,788 k-points) on 16 vCPUs.", "VASP, r²SCAN ΔSCF core-level binding energy from a ground state and a core-hole run, 2 runs (4×4×4 k-mesh): 77 s (27 atoms) and 86 s (32 atoms) on 16 vCPUs (AMD EPYC).", "Together these used 53 vCPU-minutes.", "Its runs, timed or not, include those on its reference."]}}